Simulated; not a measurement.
{"material": "amorphous Zn₀.₇Y₀.₃O₀.₇N₀.₃ on 4H-SiC", "family": "amorphous insulators on GaN and silicon carbide", "design": {"channel": "4H-SiC", "host": "Zn", "guest": "Y", "share": 0.3, "nitrogen": 0.3}, "what": "one periodic stack of amorphous Zn₀.₇Y₀.₃O₀.₇N₀.₃ and 4H-SiC(0001), with two interfaces", "formula": "Y18Zn42C120H24N22O48Si120", "method": "Quenched from the melt with the learned potential PET-MAD, and partly relaxed in r²SCAN with the channel's inner planes held. The barriers use this stack's line-up, HSE06 edges for the channel, and dielectric-dependent PBE0 edges for the vibrating glass. The channel is two mirrored halves, whose backs are capped with hydrogen and face each other across a gap.", "check_against_measurements": {"summary": "Barriers for holes were compared with 18 photoemission values from three groups, mostly of simple oxides on GaN. A change of insulator within one group's values was 0.63 eV off, against 1.03 eV for predicting no change, but among the metal oxides alone it was hardly better than predicting no change. Barriers for electrons failed the same check (1.6 eV off, no better than no change), and oxynitrides, the interface's own dipole and the other properties are unchecked.", "properties": {"barrier for holes": {"bar": "missed, with an error in a change of 0.63 eV, where 0.5 was allowed and predicting no change gives 1.03", "least_change_taken_as_resolved": "0.65 eV"}}, "failed": {"barrier for electrons": "an error in a change of 1.63 eV, against a bar of 0.50 and 1.60 for predicting no change"}}, "caveats": ["The hybrid's gaps of these glasses can miss those of real films by about 2 eV either way. Silica's is 9.9 eV against a measured 8.9 (Afanas'ev and Stesmans, 2000), and MgO's barriers on GaN are 2.3 eV for holes and 0.1 for electrons, against a measured 1.2 and 2.8 (Supardan and colleagues, 2019)."], "caution": "Some of these results are doubtful; see the notes after them.", "quench_ps": 13.8, "barriers_ev": {"electrons": -1.385, "holes": 0.93}, "r2scan_gap_at_one_k_point_ev": 1.362, "largest_force_left_ev_angstrom": 0.059, "structure_from_learned_potential": {"lattice_angstrom": [[9.228, 5.328, 0.0], [-9.228, 5.328, 0.0], [0.0, 0.0, 48.756]], "sites_fractional": [["Si", 0.0019, 0.5034, 0.5628], ["Si", 0.1687, 0.8399, 0.5625], ["Si", 0.9993, 0.0017, 0.5603], ["Si", 0.1682, 0.3365, 0.5628], ["Si", 0.3351, 0.6686, 0.5642], ["Si", 0.3339, 0.173, 0.5606], ["Si", 0.5001, 0.503, 0.5626], ["Si", 0.6708, 0.8375, 0.5627], ["Si", 0.5028, 0.0047, 0.5622], ["Si", 0.6685, 0.3372, 0.5615], ["Si", 0.8346, 0.6688, 0.5623], ["Si", 0.8348, 0.1686, 0.5635], ["C", 0.1686, 0.6701, 0.5504], ["C", 0.336, 0.0051, 0.5491], ["C", 0.1667, 0.1702, 0.5487], ["C", 0.334, 0.5029, 0.5496], ["C", 0.5018, 0.8358, 0.5505], ["C", 0.5022, 0.3378, 0.5489], ["C", 0.668, 0.6694, 0.5498], ["C", 0.8329, 0.0032, 0.549], ["C", 0.6694, 0.1697, 0.5495], ["C", 0.8359, 0.5029, 0.5494], ["C", 0.0004, 0.8344, 0.5488], ["C", 0.0006, 0.3359, 0.5502], ["Si", 0.167, 0.667, 0.5111], ["Si", 0.3337, 0.0007, 0.5104], ["Si", 0.1667, 0.1676, 0.5102], ["Si", 0.3333, 0.5007, 0.5109], ["Si", 0.5, 0.8333, 0.5111], ["Si", 0.5004, 0.3342, 0.5103], ["Si", 0.6668, 0.6672, 0.5108], ["Si", 0.8327, 0.0006, 0.5104], ["Si", 0.6672, 0.1669, 0.5107], ["Si", 0.8341, 0.5006, 0.5105], ["Si", 1.0, 0.833, 0.5104], ["Si", 1.0, 0.3338, 0.511], ["C", 0.1667, 0.5, 0.4976], ["C", 0.3333, 0.8333, 0.4976], ["C", 0.1667, 1.0, 0.4976], ["C", 0.3333, 0.3333, 0.4976], ["C", 0.5, 0.6667, 0.4976], ["C", 0.5, 0.1667, 0.4976], ["C", 0.6667, 0.5, 0.4976], ["C", 0.8333, 0.8333, 0.4976], ["C", 0.6667, 1.0, 0.4976], ["C", 0.8333, 0.3333, 0.4976], ["C", 0.0, 0.6667, 0.4976], ["C", 0.0, 0.1667, 0.4976], ["Si", 0.1667, 0.5, 0.4588], ["Si", 0.3333, 0.8333, 0.4588], ["Si", 0.1667, 1.0, 0.4588], ["Si", 0.3333, 0.3333, 0.4588], ["Si", 0.5, 0.6667, 0.4588], ["Si", 0.5, 0.1667, 0.4588], ["Si", 0.6667, 0.5, 0.4588], ["Si", 0.8333, 0.8333, 0.4588], ["Si", 0.6667, 1.0, 0.4588], ["Si", 0.8333, 0.3333, 0.4588], ["Si", 0.0, 0.6667, 0.4588], ["Si", 0.0, 0.1667, 0.4588], ["C", 0.1667, 0.6667, 0.4459], ["C", 0.3333, 0.0, 0.4459], ["C", 0.1667, 0.1667, 0.4459], ["C", 0.3333, 0.5, 0.4459], ["C", 0.5, 0.8333, 0.4459], ["C", 0.5, 0.3333, 0.4459], ["C", 0.6667, 0.6667, 0.4459], ["C", 0.8333, 0.0, 0.4459], ["C", 0.6667, 0.1667, 0.4459], ["C", 0.8333, 0.5, 0.4459], ["C", 0.0, 0.8333, 0.4459], ["C", 0.0, 0.3333, 0.4459], ["Si", 0.1667, 0.6667, 0.4071], ["Si", 0.3333, 0.0, 0.4071], ["Si", 0.1667, 0.1667, 0.4071], ["Si", 0.3333, 0.5, 0.4071], ["Si", 0.5, 0.8333, 0.4071], ["Si", 0.5, 0.3333, 0.4071], ["Si", 0.6667, 0.6667, 0.4071], ["Si", 0.8333, 0.0, 0.4071], ["Si", 0.6667, 0.1667, 0.4071], ["Si", 0.8333, 0.5, 0.4071], ["Si", 0.0, 0.8333, 0.4071], ["Si", 0.0, 0.3333, 0.4071], ["C", 1.0, 0.5, 0.3943], ["C", 0.1667, 0.8333, 0.3943], ["C", 0.0, 0.0, 0.3943], ["C", 0.1667, 0.3333, 0.3943], ["C", 0.3333, 0.6667, 0.3943], ["C", 0.3333, 0.1667, 0.3943], ["C", 0.5, 0.5, 0.3943], ["C", 0.6667, 0.8333, 0.3943], ["C", 0.5, 1.0, 0.3943], ["C", 0.6667, 0.3333, 0.3943], ["C", 0.8333, 0.6667, 0.3943], ["C", 0.8333, 0.1667, 0.3943], ["Si", 1.0, 0.5, 0.3555], ["Si", 0.1667, 0.8333, 0.3555], ["Si", 0.0, 0.0, 0.3555], ["Si", 0.1667, 0.3333, 0.3555], ["Si", 0.3333, 0.6667, 0.3555], ["Si", 0.3333, 0.1667, 0.3555], ["Si", 0.5, 0.5, 0.3555], ["Si", 0.6667, 0.8333, 0.3555], ["Si", 0.5, 1.0, 0.3555], ["Si", 0.6667, 0.3333, 0.3555], ["Si", 0.8333, 0.6667, 0.3555], ["Si", 0.8333, 0.1667, 0.3555], ["C", 0.1667, 0.6667, 0.3426], ["C", 0.3333, 0.0, 0.3426], ["C", 0.1667, 0.1667, 0.3426], ["C", 0.3333, 0.5, 0.3426], ["C", 0.5, 0.8333, 0.3426], ["C", 0.5, 0.3333, 0.3426], ["C", 0.6667, 0.6667, 0.3426], ["C", 0.8333, 0.0, 0.3426], ["C", 0.6667, 0.1667, 0.3426], ["C", 0.8333, 0.5, 0.3426], ["C", 0.0, 0.8333, 0.3426], ["C", 0.0, 0.3333, 0.3426], ["H", 0.1667, 0.6667, 0.3206], ["H", 0.3333, 0.0, 0.3206], ["H", 0.1667, 0.1667, 0.3206], ["H", 0.3333, 0.5, 0.3206], ["H", 0.5, 0.8333, 0.3206], ["H", 0.5, 0.3333, 0.3206], ["H", 0.6667, 0.6667, 0.3206], ["H", 0.8333, 0.0, 0.3206], ["H", 0.6667, 0.1667, 0.3206], ["H", 0.8333, 0.5, 0.3206], ["H", 0.0, 0.8333, 0.3206], ["H", 0.0, 0.3333, 0.3206], ["Si", 0.9983, 0.5072, 0.9992], ["Si", 0.167, 0.8389, 0.0006], ["Si", 0.9963, 0.0026, 0.9994], ["Si", 0.1579, 0.335, 0.9992], ["Si", 0.3379, 0.6722, 0.9983], ["Si", 0.3311, 0.1719, 0.9988], ["Si", 0.4965, 0.5028, 0.9993], ["Si", 0.6662, 0.8395, 0.0011], ["Si", 0.4974, 0.0095, 0.9983], ["Si", 0.6673, 0.3395, 0.0007], ["Si", 0.8328, 0.6732, 0.9975], ["Si", 0.8274, 0.169, 0.0015], ["C", 0.169, 0.6708, 0.0124], ["C", 0.3328, 0.007, 0.0128], ["C", 0.1638, 0.1697, 0.0123], ["C", 0.3303, 0.5021, 0.0124], ["C", 0.4983, 0.8404, 0.0124], ["C", 0.498, 0.3372, 0.0128], ["C", 0.6643, 0.6695, 0.0123], ["C", 0.8329, 0.0041, 0.014], ["C", 0.6627, 0.1709, 0.0137], ["C", 0.8333, 0.5076, 0.0127], ["C", 0.9981, 0.8369, 0.0128], ["C", 0.995, 0.3381, 0.0131], ["Si", 0.1675, 0.6671, 0.0511], ["Si", 0.3337, 0.0015, 0.0513], ["Si", 0.1662, 0.167, 0.051], ["Si", 0.3328, 0.5004, 0.051], ["Si", 0.4998, 0.8346, 0.0511], ["Si", 0.4993, 0.3338, 0.0513], ["Si", 0.6664, 0.6671, 0.0511], ["Si", 0.8331, 0.0001, 0.0519], ["Si", 0.6656, 0.167, 0.0517], ["Si", 0.8337, 0.5018, 0.0512], ["Si", 0.9993, 0.8337, 0.0512], ["Si", 0.9994, 0.3345, 0.0514], ["C", 0.1667, 0.5, 0.0644], ["C", 0.3333, 0.8333, 0.0644], ["C", 0.1667, 1.0, 0.0644], ["C", 0.3333, 0.3333, 0.0644], ["C", 0.5, 0.6667, 0.0644], ["C", 0.5, 0.1667, 0.0644], ["C", 0.6667, 0.5, 0.0644], ["C", 0.8333, 0.8333, 0.0644], ["C", 0.6667, 1.0, 0.0644], ["C", 0.8333, 0.3333, 0.0644], ["C", 0.0, 0.6667, 0.0644], ["C", 0.0, 0.1667, 0.0644], ["Si", 0.1667, 0.5, 0.1033], ["Si", 0.3333, 0.8333, 0.1033], ["Si", 0.1667, 1.0, 0.1033], ["Si", 0.3333, 0.3333, 0.1033], ["Si", 0.5, 0.6667, 0.1033], ["Si", 0.5, 0.1667, 0.1033], ["Si", 0.6667, 0.5, 0.1033], ["Si", 0.8333, 0.8333, 0.1033], ["Si", 0.6667, 1.0, 0.1033], ["Si", 0.8333, 0.3333, 0.1033], ["Si", 0.0, 0.6667, 0.1033], ["Si", 0.0, 0.1667, 0.1033], ["C", 0.1667, 0.6667, 0.1162], ["C", 0.3333, 0.0, 0.1162], ["C", 0.1667, 0.1667, 0.1162], ["C", 0.3333, 0.5, 0.1162], ["C", 0.5, 0.8333, 0.1162], ["C", 0.5, 0.3333, 0.1162], ["C", 0.6667, 0.6667, 0.1162], ["C", 0.8333, 0.0, 0.1162], ["C", 0.6667, 0.1667, 0.1162], ["C", 0.8333, 0.5, 0.1162], ["C", 0.0, 0.8333, 0.1162], ["C", 0.0, 0.3333, 0.1162], ["Si", 0.1667, 0.6667, 0.1549], ["Si", 0.3333, 0.0, 0.1549], ["Si", 0.1667, 0.1667, 0.1549], ["Si", 0.3333, 0.5, 0.1549], ["Si", 0.5, 0.8333, 0.1549], ["Si", 0.5, 0.3333, 0.1549], ["Si", 0.6667, 0.6667, 0.1549], ["Si", 0.8333, 0.0, 0.1549], ["Si", 0.6667, 0.1667, 0.1549], ["Si", 0.8333, 0.5, 0.1549], ["Si", 0.0, 0.8333, 0.1549], ["Si", 0.0, 0.3333, 0.1549], ["C", 1.0, 0.5, 0.1677], ["C", 0.1667, 0.8333, 0.1677], ["C", 0.0, 0.0, 0.1677], ["C", 0.1667, 0.3333, 0.1677], ["C", 0.3333, 0.6667, 0.1677], ["C", 0.3333, 0.1667, 0.1677], ["C", 0.5, 0.5, 0.1677], ["C", 0.6667, 0.8333, 0.1677], ["C", 0.5, 1.0, 0.1677], ["C", 0.6667, 0.3333, 0.1677], ["C", 0.8333, 0.6667, 0.1677], ["C", 0.8333, 0.1667, 0.1677], ["Si", 1.0, 0.5, 0.2066], ["Si", 0.1667, 0.8333, 0.2066], ["Si", 0.0, 0.0, 0.2066], ["Si", 0.1667, 0.3333, 0.2066], ["Si", 0.3333, 0.6667, 0.2066], ["Si", 0.3333, 0.1667, 0.2066], ["Si", 0.5, 0.5, 0.2066], ["Si", 0.6667, 0.8333, 0.2066], ["Si", 0.5, 1.0, 0.2066], ["Si", 0.6667, 0.3333, 0.2066], ["Si", 0.8333, 0.6667, 0.2066], ["Si", 0.8333, 0.1667, 0.2066], ["C", 0.1667, 0.6667, 0.2195], ["C", 0.3333, 0.0, 0.2195], ["C", 0.1667, 0.1667, 0.2195], ["C", 0.3333, 0.5, 0.2195], ["C", 0.5, 0.8333, 0.2195], ["C", 0.5, 0.3333, 0.2195], ["C", 0.6667, 0.6667, 0.2195], ["C", 0.8333, 0.0, 0.2195], ["C", 0.6667, 0.1667, 0.2195], ["C", 0.8333, 0.5, 0.2195], ["C", 0.0, 0.8333, 0.2195], ["C", 0.0, 0.3333, 0.2195], ["H", 0.1667, 0.6667, 0.2415], ["H", 0.3333, 0.0, 0.2415], ["H", 0.1667, 0.1667, 0.2415], ["H", 0.3333, 0.5, 0.2415], ["H", 0.5, 0.8333, 0.2415], ["H", 0.5, 0.3333, 0.2415], ["H", 0.6667, 0.6667, 0.2415], ["H", 0.8333, 0.0, 0.2415], ["H", 0.6667, 0.1667, 0.2415], ["H", 0.8333, 0.5, 0.2415], ["H", 0.0, 0.8333, 0.2415], ["H", 0.0, 0.3333, 0.2415], ["Zn", 0.8623, 0.2057, 0.8395], ["Zn", 0.5007, 0.6243, 0.8142], ["N", 0.2014, 0.9313, 0.9103], ["O", 0.6852, 0.8433, 0.5969], ["Zn", 0.0063, 0.692, 0.6156], ["O", 0.8359, 0.1672, 0.5975], ["Y", 0.2235, 0.0916, 0.6793], ["O", 0.8219, 0.0997, 0.6637], ["N", 0.6153, 0.9965, 0.7095], ["O", 0.3576, 0.6738, 0.9649], ["Y", 0.7705, 0.6798, 0.8777], ["N", 0.3659, 0.4392, 0.8066], ["N", 0.5194, 0.6427, 0.7073], ["O", 0.8337, 0.6633, 0.5961], ["O", 0.0407, 0.1402, 0.8983], ["O", 0.1718, 0.8487, 0.9678], ["N", 0.3351, 0.6708, 0.5999], ["Zn", 0.0253, 0.5252, 0.8287], ["Zn", 0.7458, 0.4918, 0.824], ["Y", 0.8733, 0.064, 0.7066], ["N", 0.7924, 0.342, 0.6547], ["N", 0.4003, 0.7655, 0.8742], ["O", 0.1738, 0.3415, 0.5963], ["Zn", 0.4983, 0.1775, 0.6114], ["Zn", 0.7872, 0.8264, 0.9503], ["O", 0.597, 0.2917, 0.701], ["N", 0.4996, 0.0181, 0.9627], ["Y", 0.1455, 0.7122, 0.7685], ["O", 0.3415, 0.9822, 0.69], ["Zn", 0.288, 0.8333, 0.8945], ["O", 0.4808, 0.8683, 0.6498], ["Y", 0.136, 0.916, 0.825], ["O", 0.0035, 0.968, 0.6962], ["N", 0.689, 0.8861, 0.9226], ["Zn", 0.6356, 0.6387, 0.6777], ["Zn", 0.2143, 0.7835, 0.6744], ["O", 0.0179, 0.3012, 0.7058], ["N", 0.6693, 0.1046, 0.8603], ["O", 0.298, 0.2952, 0.7004], ["Zn", 0.9512, 0.8713, 0.7579], ["Zn", 0.6724, 0.6302, 0.6191], ["Zn", 0.7532, 0.3169, 0.7817], ["Zn", 0.6072, 0.9212, 0.9554], ["N", 0.0448, 0.7298, 0.6548], ["Zn", 0.926, 0.8001, 0.6731], ["O", 0.5431, 0.4932, 0.6491], ["Zn", 0.8244, 0.3282, 0.6156], ["O", 0.1315, 0.1176, 0.6412], ["Y", 0.1598, 0.3467, 0.8797], ["Y", 0.0381, 0.7053, 0.9354], ["Y", 0.7581, 0.5062, 0.7324], ["N", 0.9855, 0.3879, 0.8561], ["O", 0.9513, 0.693, 0.7489], ["Y", 0.6568, 0.4917, 0.9374], ["O", 0.6034, 0.1359, 0.7953], ["N", 0.6181, 0.8191, 0.819], ["Zn", 0.3093, 0.3359, 0.9485], ["N", 0.1947, 0.5286, 0.7519], ["Y", 0.4371, 0.6699, 0.916], ["O", 0.5773, 0.5789, 0.9029], ["Zn", 0.6493, 0.778, 0.7315], ["Zn", 0.1678, 0.5093, 0.9483], ["Zn", 0.9035, 0.5388, 0.6643], ["Y", 0.7854, 0.3594, 0.8845], ["Zn", 0.6607, 0.1949, 0.9439], ["O", 0.3628, 0.1079, 0.8219], ["N", 0.3007, 0.2536, 0.8682], ["Y", 0.2577, 0.4851, 0.7033], ["O", 0.4937, 0.4967, 0.9656], ["Zn", 0.326, 0.0066, 0.9443], ["Zn", 0.824, 0.91, 0.8272], ["Y", 0.8706, 0.011, 0.6273], ["Zn", 0.6194, 0.375, 0.6634], ["Zn", 0.3471, 0.2989, 0.8313], ["Zn", 0.268, 0.4636, 0.7784], ["Zn", 0.2866, 0.7287, 0.8436], ["O", 0.0046, 0.5238, 0.9659], ["N", 0.139, 0.3286, 0.9647], ["O", 0.8078, 0.1546, 0.9687], ["O", 0.8556, 0.5832, 0.9051], ["Zn", 0.1594, 0.0102, 0.6128], ["O", 0.8731, 0.4981, 0.7992], ["Zn", 0.4049, 0.9067, 0.721], ["O", 0.8753, 0.0946, 0.8105], ["N", 0.6679, 0.4652, 0.8569], ["Zn", 0.1712, 0.5055, 0.6174], ["O", 0.9947, 0.0009, 0.5933], ["Y", 0.5843, 0.0931, 0.6682], ["O", 0.6683, 0.3358, 0.5952], ["O", 0.2874, 0.436, 0.9162], ["Zn", 0.5179, 0.7777, 0.6189], ["O", 0.2914, 0.7084, 0.6999], ["O", 0.5264, 0.3205, 0.7554], ["O", 0.3308, 0.1765, 0.965], ["Zn", 0.4457, 0.309, 0.7211], ["O", 0.3531, 0.9085, 0.7581], ["O", 0.8123, 0.2243, 0.9158], ["O", 0.6735, 0.3468, 0.9676], ["O", 0.7918, 0.5988, 0.6915], ["Zn", 0.4987, 0.792, 0.686], ["Zn", 0.5397, 0.1279, 0.8361], ["Y", 0.9603, 0.1555, 0.9384], ["O", 0.1743, 0.4309, 0.654], ["Zn", 0.4948, 0.3672, 0.8824], ["N", 0.8129, 0.335, 0.745], ["O", 0.5028, 0.0103, 0.5963], ["O", 0.1967, 0.6448, 0.9181], ["O", 0.3334, 0.1853, 0.5945], ["N", 0.1699, 0.8523, 0.5976], ["Zn", 0.5675, 0.8929, 0.8515], ["Y", 0.3272, 0.3429, 0.6276], ["Y", 0.3916, 0.1093, 0.7766], ["Zn", 0.3269, 0.8415, 0.6129], ["Zn", 0.7065, 0.0337, 0.8967], ["O", 0.4985, 0.502, 0.5961], ["N", 0.1633, 0.7218, 0.8171], ["O", 0.9763, 0.9995, 0.9661], ["N", 0.8317, 0.6807, 0.9624], ["N", 0.8039, 0.9216, 0.7508], ["Y", 0.6932, 0.9868, 0.7838], ["O", 0.5899, 0.3017, 0.9103], ["O", 0.7658, 0.7909, 0.6488], ["Zn", 0.9649, 0.3146, 0.6659], ["O", 0.9286, 0.8432, 0.8461], ["Zn", 0.6745, 0.1855, 0.7235], ["Zn", 0.1984, 0.0843, 0.8915], ["Zn", 0.0066, 0.3921, 0.7413], ["O", 0.1292, 0.949, 0.7822], ["O", 0.4432, 0.1899, 0.648], ["O", 0.9989, 0.5024, 0.5977]]}, "structure_after_r2scan": {"lattice_angstrom": [[9.228, 5.328, 0.0], [-9.228, 5.328, 0.0], [0.0, 0.0, 48.756]], "sites_fractional": [["Si", 0.0004, 0.4977, 0.5623], ["Si", 0.1668, 0.8361, 0.5619], ["Si", 0.9985, 0.9982, 0.5614], ["Si", 0.1674, 0.3312, 0.5624], ["Si", 0.3318, 0.6628, 0.5632], ["Si", 0.3356, 0.1693, 0.5609], ["Si", 0.5005, 0.5012, 0.5627], ["Si", 0.6685, 0.8317, 0.5614], ["Si", 0.5029, 0.0001, 0.5616], ["Si", 0.669, 0.3339, 0.5618], ["Si", 0.8351, 0.6654, 0.5619], ["Si", 0.8335, 0.1613, 0.5632], ["C", 0.1665, 0.6661, 0.5499], ["C", 0.3359, 0.0017, 0.549], ["C", 0.1667, 0.1654, 0.5491], ["C", 0.3336, 0.4986, 0.5495], ["C", 0.4998, 0.831, 0.5497], ["C", 0.5027, 0.3357, 0.5494], ["C", 0.6677, 0.6649, 0.5493], ["C", 0.8331, 0.9983, 0.5488], ["C", 0.6691, 0.1666, 0.5495], ["C", 0.8352, 0.499, 0.5492], ["C", 0.9994, 0.8325, 0.5488], ["C", 0.9999, 0.3308, 0.55], ["Si", 0.1665, 0.6663, 0.5108], ["Si", 0.3337, 0.0003, 0.5104], ["Si", 0.1666, 0.1665, 0.5104], ["Si", 0.3334, 0.4999, 0.5107], ["Si", 0.4996, 0.8326, 0.5107], ["Si", 0.5006, 0.334, 0.5105], ["Si", 0.6667, 0.6661, 0.5106], ["Si", 0.8332, 0.9999, 0.5104], ["Si", 0.6672, 0.1666, 0.5107], ["Si", 0.8338, 0.4997, 0.5105], ["Si", 0.9997, 0.833, 0.5104], ["Si", 0.9998, 0.3328, 0.5109], ["C", 0.1667, 0.5, 0.4976], ["C", 0.3333, 0.8333, 0.4976], ["C", 0.1667, 1.0, 0.4976], ["C", 0.3333, 0.3333, 0.4976], ["C", 0.5, 0.6667, 0.4976], ["C", 0.5, 0.1667, 0.4976], ["C", 0.6667, 0.5, 0.4976], ["C", 0.8333, 0.8333, 0.4976], ["C", 0.6667, 1.0, 0.4976], ["C", 0.8333, 0.3333, 0.4976], ["C", 0.0, 0.6667, 0.4976], ["C", 0.0, 0.1667, 0.4976], ["Si", 0.1667, 0.5, 0.4588], ["Si", 0.3333, 0.8333, 0.4588], ["Si", 0.1667, 1.0, 0.4588], ["Si", 0.3333, 0.3333, 0.4588], ["Si", 0.5, 0.6667, 0.4588], ["Si", 0.5, 0.1667, 0.4588], ["Si", 0.6667, 0.5, 0.4588], ["Si", 0.8333, 0.8333, 0.4588], ["Si", 0.6667, 1.0, 0.4588], ["Si", 0.8333, 0.3333, 0.4588], ["Si", 0.0, 0.6667, 0.4588], ["Si", 0.0, 0.1667, 0.4588], ["C", 0.1667, 0.6667, 0.4459], ["C", 0.3333, 0.0, 0.4459], ["C", 0.1667, 0.1667, 0.4459], ["C", 0.3333, 0.5, 0.4459], ["C", 0.5, 0.8333, 0.4459], ["C", 0.5, 0.3333, 0.4459], ["C", 0.6667, 0.6667, 0.4459], ["C", 0.8333, 0.0, 0.4459], ["C", 0.6667, 0.1667, 0.4459], ["C", 0.8333, 0.5, 0.4459], ["C", 0.0, 0.8333, 0.4459], ["C", 0.0, 0.3333, 0.4459], ["Si", 0.1667, 0.6667, 0.4071], ["Si", 0.3333, 0.0, 0.4071], ["Si", 0.1667, 0.1667, 0.4071], ["Si", 0.3333, 0.5, 0.4071], ["Si", 0.5, 0.8333, 0.4071], ["Si", 0.5, 0.3333, 0.4071], ["Si", 0.6667, 0.6667, 0.4071], ["Si", 0.8333, 0.0, 0.4071], ["Si", 0.6667, 0.1667, 0.4071], ["Si", 0.8333, 0.5, 0.4071], ["Si", 0.0, 0.8333, 0.4071], ["Si", 0.0, 0.3333, 0.4071], ["C", 1.0, 0.5, 0.3943], ["C", 0.1667, 0.8333, 0.3943], ["C", 0.0, 0.0, 0.3943], ["C", 0.1667, 0.3333, 0.3943], ["C", 0.3333, 0.6667, 0.3943], ["C", 0.3333, 0.1667, 0.3943], ["C", 0.5, 0.5, 0.3943], ["C", 0.6667, 0.8333, 0.3943], ["C", 0.5, 1.0, 0.3943], ["C", 0.6667, 0.3333, 0.3943], ["C", 0.8333, 0.6667, 0.3943], ["C", 0.8333, 0.1667, 0.3943], ["Si", 1.0, 0.5, 0.3555], ["Si", 0.1667, 0.8333, 0.3555], ["Si", 0.0, 0.0, 0.3555], ["Si", 0.1667, 0.3333, 0.3555], ["Si", 0.3333, 0.6667, 0.3555], ["Si", 0.3333, 0.1667, 0.3555], ["Si", 0.5, 0.5, 0.3555], ["Si", 0.6667, 0.8333, 0.3555], ["Si", 0.5, 1.0, 0.3555], ["Si", 0.6667, 0.3333, 0.3555], ["Si", 0.8333, 0.6667, 0.3555], ["Si", 0.8333, 0.1667, 0.3555], ["C", 0.1667, 0.6667, 0.3426], ["C", 0.3333, 0.0, 0.3426], ["C", 0.1667, 0.1667, 0.3426], ["C", 0.3333, 0.5, 0.3426], ["C", 0.5, 0.8333, 0.3426], ["C", 0.5, 0.3333, 0.3426], ["C", 0.6667, 0.6667, 0.3426], ["C", 0.8333, 0.0, 0.3426], ["C", 0.6667, 0.1667, 0.3426], ["C", 0.8333, 0.5, 0.3426], ["C", 0.0, 0.8333, 0.3426], ["C", 0.0, 0.3333, 0.3426], ["H", 0.1667, 0.6667, 0.3206], ["H", 0.3333, 0.0, 0.3206], ["H", 0.1667, 0.1667, 0.3206], ["H", 0.3333, 0.5, 0.3206], ["H", 0.5, 0.8333, 0.3206], ["H", 0.5, 0.3333, 0.3206], ["H", 0.6667, 0.6667, 0.3206], ["H", 0.8333, 0.0, 0.3206], ["H", 0.6667, 0.1667, 0.3206], ["H", 0.8333, 0.5, 0.3206], ["H", 0.0, 0.8333, 0.3206], ["H", 0.0, 0.3333, 0.3206], ["Si", 0.9992, 0.5018, 0.9997], ["Si", 0.1665, 0.8335, 0.0003], ["Si", 0.9965, 0.996, 0.9995], ["Si", 0.1598, 0.3304, 0.9994], ["Si", 0.3365, 0.6663, 0.9994], ["Si", 0.3305, 0.1652, 0.9989], ["Si", 0.4958, 0.4968, 0.9983], ["Si", 0.6665, 0.8349, 0.0075], ["Si", 0.4981, 0.0078, 0.9988], ["Si", 0.668, 0.3349, 0.0004], ["Si", 0.8358, 0.6675, 0.9966], ["Si", 0.8287, 0.1676, 0.0015], ["C", 0.1694, 0.6671, 0.0126], ["C", 0.3317, 0.0013, 0.0129], ["C", 0.1633, 0.1646, 0.0121], ["C", 0.3318, 0.4982, 0.0123], ["C", 0.4995, 0.8373, 0.0124], ["C", 0.4984, 0.3333, 0.0121], ["C", 0.6654, 0.6652, 0.0113], ["C", 0.8336, 0.0012, 0.014], ["C", 0.6638, 0.1678, 0.0137], ["C", 0.8336, 0.5032, 0.0124], ["C", 0.998, 0.8318, 0.0125], ["C", 0.9969, 0.3341, 0.0132], ["Si", 0.1669, 0.666, 0.0512], ["Si", 0.3333, 0.001, 0.0514], ["Si", 0.1663, 0.1659, 0.051], ["Si", 0.3324, 0.4988, 0.0511], ["Si", 0.4993, 0.8342, 0.0522], ["Si", 0.4989, 0.3328, 0.051], ["Si", 0.6666, 0.6655, 0.0518], ["Si", 0.8341, 0.0006, 0.0527], ["Si", 0.6657, 0.1672, 0.0518], ["Si", 0.8341, 0.5012, 0.0511], ["Si", 0.9997, 0.8326, 0.0511], ["Si", 0.9995, 0.3341, 0.0515], ["C", 0.1667, 0.5, 0.0644], ["C", 0.3333, 0.8333, 0.0644], ["C", 0.1667, 1.0, 0.0644], ["C", 0.3333, 0.3333, 0.0644], ["C", 0.5, 0.6667, 0.0644], ["C", 0.5, 0.1667, 0.0644], ["C", 0.6667, 0.5, 0.0644], ["C", 0.8333, 0.8333, 0.0644], ["C", 0.6667, 1.0, 0.0644], ["C", 0.8333, 0.3333, 0.0644], ["C", 0.0, 0.6667, 0.0644], ["C", 0.0, 0.1667, 0.0644], ["Si", 0.1667, 0.5, 0.1033], ["Si", 0.3333, 0.8333, 0.1033], ["Si", 0.1667, 1.0, 0.1033], ["Si", 0.3333, 0.3333, 0.1033], ["Si", 0.5, 0.6667, 0.1033], ["Si", 0.5, 0.1667, 0.1033], ["Si", 0.6667, 0.5, 0.1033], ["Si", 0.8333, 0.8333, 0.1033], ["Si", 0.6667, 1.0, 0.1033], ["Si", 0.8333, 0.3333, 0.1033], ["Si", 0.0, 0.6667, 0.1033], ["Si", 0.0, 0.1667, 0.1033], ["C", 0.1667, 0.6667, 0.1162], ["C", 0.3333, 0.0, 0.1162], ["C", 0.1667, 0.1667, 0.1162], ["C", 0.3333, 0.5, 0.1162], ["C", 0.5, 0.8333, 0.1162], ["C", 0.5, 0.3333, 0.1162], ["C", 0.6667, 0.6667, 0.1162], ["C", 0.8333, 0.0, 0.1162], ["C", 0.6667, 0.1667, 0.1162], ["C", 0.8333, 0.5, 0.1162], ["C", 0.0, 0.8333, 0.1162], ["C", 0.0, 0.3333, 0.1162], ["Si", 0.1667, 0.6667, 0.1549], ["Si", 0.3333, 0.0, 0.1549], ["Si", 0.1667, 0.1667, 0.1549], ["Si", 0.3333, 0.5, 0.1549], ["Si", 0.5, 0.8333, 0.1549], ["Si", 0.5, 0.3333, 0.1549], ["Si", 0.6667, 0.6667, 0.1549], ["Si", 0.8333, 0.0, 0.1549], ["Si", 0.6667, 0.1667, 0.1549], ["Si", 0.8333, 0.5, 0.1549], ["Si", 0.0, 0.8333, 0.1549], ["Si", 0.0, 0.3333, 0.1549], ["C", 1.0, 0.5, 0.1677], ["C", 0.1667, 0.8333, 0.1677], ["C", 0.0, 0.0, 0.1677], ["C", 0.1667, 0.3333, 0.1677], ["C", 0.3333, 0.6667, 0.1677], ["C", 0.3333, 0.1667, 0.1677], ["C", 0.5, 0.5, 0.1677], ["C", 0.6667, 0.8333, 0.1677], ["C", 0.5, 1.0, 0.1677], ["C", 0.6667, 0.3333, 0.1677], ["C", 0.8333, 0.6667, 0.1677], ["C", 0.8333, 0.1667, 0.1677], ["Si", 1.0, 0.5, 0.2066], ["Si", 0.1667, 0.8333, 0.2066], ["Si", 0.0, 0.0, 0.2066], ["Si", 0.1667, 0.3333, 0.2066], ["Si", 0.3333, 0.6667, 0.2066], ["Si", 0.3333, 0.1667, 0.2066], ["Si", 0.5, 0.5, 0.2066], ["Si", 0.6667, 0.8333, 0.2066], ["Si", 0.5, 1.0, 0.2066], ["Si", 0.6667, 0.3333, 0.2066], ["Si", 0.8333, 0.6667, 0.2066], ["Si", 0.8333, 0.1667, 0.2066], ["C", 0.1667, 0.6667, 0.2195], ["C", 0.3333, 0.0, 0.2195], ["C", 0.1667, 0.1667, 0.2195], ["C", 0.3333, 0.5, 0.2195], ["C", 0.5, 0.8333, 0.2195], ["C", 0.5, 0.3333, 0.2195], ["C", 0.6667, 0.6667, 0.2195], ["C", 0.8333, 0.0, 0.2195], ["C", 0.6667, 0.1667, 0.2195], ["C", 0.8333, 0.5, 0.2195], ["C", 0.0, 0.8333, 0.2195], ["C", 0.0, 0.3333, 0.2195], ["H", 0.1667, 0.6667, 0.2415], ["H", 0.3333, 0.0, 0.2415], ["H", 0.1667, 0.1667, 0.2415], ["H", 0.3333, 0.5, 0.2415], ["H", 0.5, 0.8333, 0.2415], ["H", 0.5, 0.3333, 0.2415], ["H", 0.6667, 0.6667, 0.2415], ["H", 0.8333, 0.0, 0.2415], ["H", 0.6667, 0.1667, 0.2415], ["H", 0.8333, 0.5, 0.2415], ["H", 0.0, 0.8333, 0.2415], ["H", 0.0, 0.3333, 0.2415], ["Zn", 0.8648, 0.1528, 0.8407], ["Zn", 0.5281, 0.5685, 0.8132], ["N", 0.2072, 0.8955, 0.9096], ["O", 0.6742, 0.8287, 0.595], ["Zn", 0.0119, 0.6791, 0.6152], ["O", 0.831, 0.1489, 0.5968], ["Y", 0.2622, 0.0603, 0.6793], ["O", 0.85, 0.0664, 0.6638], ["N", 0.6454, 0.9527, 0.7092], ["O", 0.3622, 0.6735, 0.9659], ["Y", 0.7682, 0.6203, 0.873], ["N", 0.4122, 0.3827, 0.8016], ["N", 0.5489, 0.5951, 0.7078], ["O", 0.8397, 0.6601, 0.5956], ["O", 0.0294, 0.0952, 0.8995], ["O", 0.1674, 0.8345, 0.9673], ["N", 0.3256, 0.6582, 0.599], ["Zn", 0.0163, 0.4682, 0.8262], ["Zn", 0.7235, 0.4155, 0.8223], ["Y", 0.9032, 0.0252, 0.7059], ["N", 0.8111, 0.3052, 0.6543], ["N", 0.4007, 0.7204, 0.8732], ["O", 0.173, 0.3326, 0.5959], ["Zn", 0.5039, 0.1683, 0.612], ["Zn", 0.7862, 0.8066, 0.9477], ["O", 0.6248, 0.2565, 0.7027], ["N", 0.495, 0.0126, 0.9635], ["Y", 0.1761, 0.6628, 0.7677], ["O", 0.3641, 0.9332, 0.6906], ["Zn", 0.2926, 0.7955, 0.8937], ["O", 0.5586, 0.8335, 0.6493], ["Y", 0.1502, 0.8621, 0.8245], ["O", 0.0366, 0.9335, 0.6955], ["N", 0.6569, 0.846, 0.927], ["Zn", 0.6615, 0.5882, 0.6775], ["Zn", 0.2338, 0.737, 0.6749], ["O", 0.0495, 0.2625, 0.7049], ["N", 0.6767, 0.0449, 0.8613], ["O", 0.3264, 0.2531, 0.7041], ["Zn", 0.9785, 0.8199, 0.7572], ["Zn", 0.6789, 0.568, 0.6197], ["Zn", 0.7508, 0.2563, 0.7792], ["Zn", 0.5365, 0.8704, 0.9524], ["N", 0.0713, 0.6935, 0.6537], ["Zn", 0.9544, 0.7639, 0.6732], ["O", 0.5529, 0.438, 0.6489], ["Zn", 0.8276, 0.3088, 0.6147], ["O", 0.1799, 0.1154, 0.6439], ["Y", 0.1592, 0.2935, 0.8782], ["Y", 0.0394, 0.6835, 0.935], ["Y", 0.792, 0.4593, 0.7319], ["N", 0.9879, 0.3418, 0.8557], ["O", 0.986, 0.6457, 0.7477], ["Y", 0.658, 0.4712, 0.936], ["O", 0.62, 0.0751, 0.7964], ["N", 0.6377, 0.7629, 0.8199], ["Zn", 0.3124, 0.3195, 0.9485], ["N", 0.2242, 0.4792, 0.7512], ["Y", 0.4368, 0.6255, 0.9135], ["O", 0.6029, 0.575, 0.9011], ["Zn", 0.6824, 0.7271, 0.7316], ["Zn", 0.1714, 0.501, 0.9499], ["Zn", 0.9279, 0.5022, 0.6635], ["Y", 0.7951, 0.3229, 0.8849], ["Zn", 0.6648, 0.1757, 0.9452], ["O", 0.3763, 0.0467, 0.8224], ["N", 0.2871, 0.1888, 0.8651], ["Y", 0.2873, 0.4445, 0.7046], ["O", 0.4973, 0.4905, 0.9643], ["Zn", 0.3218, 0.9921, 0.9439], ["Zn", 0.8455, 0.8672, 0.8283], ["Y", 0.8342, 0.9486, 0.6266], ["Zn", 0.6337, 0.324, 0.6644], ["Zn", 0.3568, 0.2479, 0.8298], ["Zn", 0.3033, 0.4144, 0.7765], ["Zn", 0.2816, 0.6659, 0.8434], ["O", 0.007, 0.5132, 0.9662], ["N", 0.1484, 0.3245, 0.9645], ["O", 0.8153, 0.152, 0.9688], ["O", 0.859, 0.5446, 0.9038], ["Zn", 0.1636, 0.0043, 0.6129], ["O", 0.8597, 0.4383, 0.7981], ["Zn", 0.4343, 0.8587, 0.7204], ["O", 0.8911, 0.0471, 0.8116], ["N", 0.655, 0.3937, 0.8563], ["Zn", 0.1651, 0.4917, 0.617], ["O", 0.9949, 0.9973, 0.5949], ["Y", 0.6118, 0.0448, 0.6672], ["O", 0.6718, 0.3348, 0.5959], ["O", 0.2989, 0.3914, 0.9126], ["Zn", 0.5037, 0.7165, 0.6165], ["O", 0.3261, 0.6663, 0.6979], ["O", 0.5583, 0.2579, 0.7576], ["O", 0.3274, 0.1616, 0.9649], ["Zn", 0.4737, 0.2638, 0.7245], ["O", 0.3868, 0.8534, 0.7586], ["O", 0.8091, 0.1885, 0.9161], ["O", 0.6751, 0.3351, 0.9672], ["O", 0.8247, 0.5612, 0.6919], ["Zn", 0.5405, 0.7514, 0.6862], ["Zn", 0.5506, 0.0705, 0.8372], ["Y", 0.9678, 0.1481, 0.9398], ["O", 0.1898, 0.4111, 0.6525], ["Zn", 0.4777, 0.2724, 0.881], ["N", 0.8421, 0.2839, 0.7447], ["O", 0.503, 0.0012, 0.5956], ["O", 0.1999, 0.6142, 0.9178], ["O", 0.341, 0.1807, 0.595], ["N", 0.1669, 0.8453, 0.597], ["Zn", 0.5742, 0.8347, 0.8509], ["Y", 0.3212, 0.3326, 0.6275], ["Y", 0.4103, 0.0484, 0.7774], ["Zn", 0.3269, 0.8319, 0.6093], ["Zn", 0.6981, 0.9931, 0.8992], ["O", 0.5, 0.5063, 0.5969], ["N", 0.1669, 0.6623, 0.8153], ["O", 0.9677, 0.9844, 0.9663], ["N", 0.8313, 0.666, 0.9611], ["N", 0.8319, 0.8721, 0.7516], ["Y", 0.7133, 0.9332, 0.7838], ["O", 0.5907, 0.2675, 0.9108], ["O", 0.7881, 0.7403, 0.6488], ["Zn", 0.9856, 0.2796, 0.6656], ["O", 0.9465, 0.794, 0.8465], ["Zn", 0.6956, 0.1383, 0.7234], ["Zn", 0.1723, 0.0295, 0.891], ["Zn", 0.0337, 0.3375, 0.7423], ["O", 0.1565, 0.8988, 0.7813], ["O", 0.473, 0.131, 0.6499], ["O", 0.9961, 0.4916, 0.597]]}, "definitions": "The barrier for holes is the channel's valence edge less the insulator's, and that for electrons is the insulator's conduction edge less the channel's. By our own rule, the glass's valence edge passes over one filled level for every 20 anions, which in oxides usually puts it 0.2 to 0.7 eV under the highest, and with nitrogen can put it further. Its conduction edge passes over up to as many empty levels that are spread over fewer than ten atoms.", "notes_on_the_results": {"known_limit": "Against 12 measured cases on GaN and SiC, ten of this method's conduction edges were within about 0.8 eV, as often high as low. MgO's was about 3 eV too low, and that of an oxide of Al and Ti 1.5 eV too high. So a change in the barrier for electrons between insulators was no better than predicting none. "}, "run_times": ["r²SCAN and HSE06 on the channel's crystal (8 atoms): 8 s on 16 vCPUs (Intel Xeon).", "melt, quench and vibrations of the glass with PET-MAD, 6 runs (126 atoms): 3,114 to 3,399 s each on 4 vCPUs (AMD EPYC).", "r²SCAN relaxation of the glass in the DFT code, 6 runs (126 atoms): 199 to 712 s each on 16 vCPUs (AMD EPYC, Intel Xeon).", "levels of the glass in the DFT code, once with HSE06 and twice with dielectric-dependent PBE0, 6 runs (126 atoms): 423 to 978 s each on 16 vCPUs (AMD EPYC, Intel Xeon).", "melt and quench of the insulator on the channel with PET-MAD, 10 runs (298 atoms): 937 to 2,145 s each on 16 vCPUs (AMD EPYC).", "r²SCAN relaxation of the stack in the DFT code, 10 runs (394 atoms): 238 to 745 s each on 16 vCPUs (AMD EPYC, Intel Xeon)."]}